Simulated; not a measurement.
{"formula": "Na2TeF6", "space_group": "P-31m", "property": "band gap", "method": {"name": "HSE06, without phonons or spin–orbit coupling, but for the values that name the coupling", "program": "dft"}, "notes": ["HSE06's band edges were sought on its k-mesh, at points where the ground state's bands lie at or near their edges, and where its own levels pointed to a narrower gap. So a place that symmetry doesn't fix is usually taken from those bands, and is only rough.", "The change that spin–orbit coupling makes to the gap is from HSE06 made self-consistent with it.", "Coordinates of k are in the reciprocal axes of the conventional cell."], "values": {"band_gap_eV": 5.39, "gap_type": "indirect, but nearly direct", "valence_top_at": "near k = (0.66, −0.33, 0.19)", "conduction_bottom_at": "A", "least_direct_gap_eV": 5.41, "least_direct_gap_at": "A", "band_gap_with_spin_orbit_eV": 5.19, "least_direct_gap_with_spin_orbit_eV": 5.21}, "structure": {"cell": {"a": 5.547, "c": 4.851}, "sites": [["Na", "2c", "1/3", "2/3", 0], ["Te", "1b", 0, 0, 0.5], ["F", "6k", 0.309, 0, 0.2544]], "relaxed_in": "r²SCAN", "starting_structure": "a calculated one, made by putting other elements into a structure from the Materials Project or the Crystallography Open Database and relaxing it with the learned potential PET-OMat"}, "ground_state": {"method": "r²SCAN", "program": "dft", "energy_above_hull_meV_per_atom": 64, "band_gap_eV": 4.49, "band_gap_with_spin_orbit_eV": 4.31, "magnetic_order": "none"}, "notes_on_the_results": {"on_the_method": {"known_error": "In our tests on ten ionic halides to which it gave 4 to 6 eV, HSE06 was 1.1 to 2.6 eV narrower than the measured band gap."}}, "run_times": {"this_property": ["HSE06 single point with band energies, 2 runs (9 atoms): 7 s (36 k-points, bands at 1 k-point) and 11 s (4×4×4 k-mesh, bands at 2 k-points) on 16 vCPUs (Intel Xeon).", "HSE06+SOC single point with band energies (9 atoms, 36 k-points, bands at 1 k-point): 32 s on 16 vCPUs (Intel Xeon).", "Together these used 13 vCPU-minutes."]}}